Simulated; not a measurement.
{"material": "amorphous SiO₂/largely crystalline HfO₂ with an oxide layer of 75% Lu and 25% Pm", "family": "dipole layers between amorphous silica and largely crystalline hafnia", "design": {"dopant": "Pm", "codopant": "Lu", "share": 75}, "added_cations_1e14_per_cm2": {"Lu": 5.44, "Pm": 1.81}, "method": "Learned potentials made this structure. NEP89 quenched the two films, and PET-MAD relaxed them, and then, with every mass set to 25 u, melted the middle of the stack at 5000 K, held it at 3200 K for 4.5 ps, cooled it to 1400 K in 9 ps and then to 100 K, and relaxed it. r²SCAN in our DFT code at 500 eV (PAW, Γ point, dipole correction) then relaxed it for up to 12 steps, towards 0.12 eV/Å. Atoms tagged 0 stayed where the potentials put them, and those tagged 2 moved as one body. The undoped stacks' and crystalline oxides' values were calculated beforehand in our DFT code, with the same PAW files. A threshold shift is the vacuum step of a blank, which is the same stack with a layer of HfO₂, less this stack's. The learned potential is poor for open 4f shells, so it melted La in place of Pm, and only the DFT relaxation tells the two apart. There Pm is trivalent, with its 4f electrons held in the core, so their levels are left out of the gap.", "check_against_measurements": "This method missed its check: for six elements, differences between mean shifts were 0.32 V off, where 0.25 was allowed and predicting no change gives 0.44. That supports a large change's direction, and not its size. The other quantities are unchecked. No measured shift was compared for Lu. No measured shift was compared for Pm.", "limits": "There is no silicon channel, gate metal or fixed charge, and the layer was put at the interface by hand. The potentials have no explicit long-range electrostatics. PET-MAD's energies favour large dipoles more than r²SCAN's do, so it probably exaggerates differences between layers. The slab's free faces can set its gap. The melt's height is fixed by an assumed volume for each oxide, which the added thickness mostly repeats.", "note": "This is one small glass. Its step scatters from glass to glass by 0.6 to 1.2 V, depending on the layer, so only the mean of many is a prediction. A state's shares are as our DFT code divides it among the atoms, and another division would give other shares.", "caution": "Some of these results are doubtful; see the notes after them.", "zero_of_the_shifts": "The blank only adds HfO₂ to HfO₂, which should shift nothing, yet its vacuum step lies 0.26 ± 0.05 V from that of the stack with no layer, for an unknown cause. So the zero of these shifts is unsure by about that much, and those from the blank were mostly more negative than the measured ones.", "threshold_shift_of_all_cells_V": {"mean": -0.288, "standard_error": 0.068, "cells": 128, "mean_from_the_stack_with_no_layer": -0.024}, "r2SCAN": {"vacuum_step_hafnia_less_silica_eV": -2.021, "slab_gap_eV": 3.83, "highest_filled_state_shares": {"O": 0.91, "Si": 0.02, "Hf": 0.01, "Pm": 0.0, "Lu": 0.06}, "lowest_empty_state_shares": {"O": 0.39, "Si": 0.0, "Hf": 0.6, "Pm": 0.0, "Lu": 0.01}, "threshold_shift_V": -0.364, "largest_force_left_eV_per_angstrom": 0.044, "dopants": {"Lu": {"effective_coordination_number": 4.99, "oxygen_bond_angstrom": 2.189, "share_of_its_oxygens_on_Si": 0.62, "share_of_its_oxygens_on_Hf": 0.42}, "Pm": {"effective_coordination_number": 4.73, "oxygen_bond_angstrom": 2.336, "share_of_its_oxygens_on_Si": 0.4, "share_of_its_oxygens_on_Hf": 0.5}}, "Si_O_Si_bridges": 38, "oxygens_on_one_Si": 20, "O_O_bonds": 0}, "structure_from_the_learned_potentials": {"cell_angstrom": [10.5, 10.5, 29.0], "elements": "O Si Si Si O O O Si O O O Si Si O Si O Si Si Si O Si O O Si O O O Si Si O O O O O Si O O Si O O Si O O O O Si O O Si O O O O Si O Si O O O Si Si O O Si O O O O O O O O Hf O O Hf O O O O Hf O O Hf Hf O Hf O O O Hf O Hf O O O O O Hf O Hf O O O Hf O O Hf O O Hf Hf O O Hf O O O O Hf Hf O O O O Hf O Hf O O Hf O O O Hf O O O Hf O Hf O O Hf O O O Pm Lu O Pm Lu O Lu O Lu O O Lu O O Lu O O", "tags": "11100011111001000110111001011001110001011000001100101011000001110010000121212211121221122211111221212111221211112122221122111122221211222222112111111111111111111111", "positions_angstrom": [[3.736, 3.09, 12.204], [4.52, 3.983, 11.094], [6.709, 6.94, 9.057], [1.159, 3.825, 5.859], [6.919, 7.622, 5.875], [6.469, 1.469, 6.096], [0.01, 4.437, 9.924], [0.034, 5.328, 11.329], [10.208, 0.152, 13.8], [0.565, 6.316, 14.301], [6.446, 7.477, 10.542], [8.874, 3.632, 6.184], [10.361, 4.846, 8.36], [4.204, 9.088, 10.958], [3.841, 4.795, 5.663], [1.033, 4.197, 7.446], [7.846, 0.888, 6.773], [8.314, 1.238, 9.785], [3.362, 10.086, 10.068], [4.77, 3.497, 5.264], [7.256, 4.059, 10.299], [9.962, 0.882, 9.999], [3.768, 0.54, 13.192], [8.081, 8.376, 6.758], [1.217, 0.791, 8.096], [7.633, 4.604, 11.805], [1.856, 8.238, 7.276], [3.155, 1.932, 16.422], [0.578, 10.415, 9.271], [8.982, 2.022, 6.478], [10.392, 9.069, 8.728], [5.895, 3.229, 10.599], [8.262, 5.385, 14.064], [1.506, 5.869, 11.825], [2.26, 1.358, 6.993], [3.602, 4.779, 7.262], [3.718, 9.927, 8.486], [8.575, 4.135, 13.09], [2.317, 4.683, 5.07], [8.267, 2.877, 9.785], [3.138, 1.588, 12.118], [7.567, 8.204, 8.318], [1.594, 2.268, 5.844], [10.159, 4.002, 5.233], [4.715, 6.122, 5.341], [6.066, 3.047, 6.147], [4.862, 5.419, 11.626], [7.813, 0.688, 11.199], [0.318, 7.854, 7.752], [0.245, 6.421, 8.526], [1.736, 9.928, 10.281], [8.157, 9.908, 6.217], [1.149, 8.383, 15.978], [4.162, 3.597, 8.204], [8.431, 2.61, 13.504], [1.752, 6.606, 13.298], [7.372, 3.883, 5.623], [3.384, 2.216, 7.805], [7.768, 0.681, 8.359], [3.17, 9.232, 7.11], [5.41, 7.195, 6.351], [3.72, 4.018, 9.679], [7.262, 5.374, 9.349], [2.172, 7.33, 16.678], [5.585, 6.609, 7.866], [2.811, 0.039, 6.217], [3.659, 1.094, 10.627], [9.612, 7.793, 6.631], [8.996, 4.578, 7.507], [4.389, 8.449, 6.419], [5.712, 3.369, 7.719], [2.23, 0.877, 15.655], [4.174, 10.487, 23.501], [1.721, 7.469, 18.272], [5.646, 10.488, 22.116], [2.795, 10.449, 19.811], [2.881, 8.745, 23.873], [8.166, 6.987, 21.922], [6.795, 0.08, 18.264], [5.544, 5.394, 16.334], [0.406, 1.551, 18.174], [8.169, 3.488, 21.923], [10.236, 3.563, 18.281], [4.174, 3.488, 23.504], [6.758, 5.241, 22.407], [9.868, 0.346, 16.908], [0.525, 5.389, 18.441], [5.641, 6.989, 22.114], [0.075, 1.737, 23.924], [0.074, 8.739, 23.926], [8.714, 9.973, 14.98], [9.408, 1.51, 19.566], [8.539, 3.475, 19.756], [4.25, 1.405, 19.794], [5.884, 8.075, 13.129], [2.921, 10.489, 21.915], [5.322, 8.737, 23.929], [4.597, 6.417, 18.915], [9.426, 3.488, 23.504], [3.202, 5.949, 13.821], [1.508, 5.242, 22.402], [1.593, 1.696, 20.209], [3.703, 7.512, 16.271], [4.522, 1.247, 17.01], [1.511, 1.74, 22.401], [0.39, 6.991, 22.111], [7.171, 6.907, 18.133], [6.761, 1.738, 22.409], [6.943, 0.048, 14.609], [7.008, 8.678, 20.311], [6.028, 5.156, 18.259], [8.271, 7.051, 19.764], [5.646, 3.489, 22.117], [2.249, 8.151, 13.082], [1.51, 8.74, 22.399], [0.395, 10.49, 22.11], [0.072, 5.239, 23.926], [5.319, 5.239, 23.93], [1.967, 5.322, 19.975], [5.733, 1.856, 18.52], [9.424, 6.989, 23.503], [8.172, 10.482, 21.923], [7.064, 5.204, 20.208], [9.586, 5.416, 19.886], [7.002, 1.79, 20.292], [8.046, 10.437, 19.809], [2.919, 3.49, 21.92], [9.429, 10.486, 23.503], [8.132, 5.241, 23.877], [8.135, 1.74, 23.878], [10.418, 8.927, 17.604], [2.879, 5.244, 23.873], [9.377, 8.845, 19.361], [8.752, 8.62, 16.45], [6.759, 8.738, 22.407], [2.914, 6.998, 21.917], [0.393, 3.491, 22.111], [2.882, 1.741, 23.872], [4.171, 6.99, 23.502], [5.322, 1.738, 23.929], [3.072, 7.236, 19.826], [1.386, 10.28, 18.359], [8.132, 8.738, 23.88], [3.748, 5.221, 15.59], [3.5, 3.289, 15.588], [10.102, 4.085, 12.394], [9.914, 6.695, 17.504], [5.608, 8.559, 17.523], [7.647, 6.966, 12.358], [1.998, 5.651, 16.659], [5.983, 10.304, 12.591], [9.903, 1.605, 12.327], [4.063, 8.988, 19.171], [9.33, 6.801, 15.274], [2.226, 2.488, 17.727], [4.283, 7.336, 12.111], [7.276, 3.398, 18.218], [1.808, 8.752, 20.429], [1.836, 10.19, 13.995], [9.487, 6.517, 11.395], [8.654, 8.271, 13.865], [3.026, 3.258, 19.722], [1.554, 1.446, 12.405], [4.714, 3.668, 18.568]]}, "structure_after_r2SCAN": {"cell_angstrom": [10.5, 10.5, 29.0], "elements": "O Si Si Si O O O Si O O O Si Si O Si O Si Si Si O Si O O Si O O O Si Si O O O O O Si O O Si O O Si O O O O Si O O Si O O O O Si O Si O O O Si Si O O Si O O O O O O O O Hf O O Hf O O O O Hf O O Hf Hf O Hf O O O Hf O Hf O O O O O Hf O Hf O O O Hf O O Hf O O Hf Hf O O Hf O O O O Hf Hf O O O O Hf O Hf O O Hf O O O Hf O O O Hf O Hf O O Hf O O O Pm Lu O Pm Lu O Lu O Lu O O Lu O O Lu O O", "tags": "11100011111001000110111001011001110001011000001100101011000001110010000121212211121221122211111221212111221211112122221122111122221211222222112111111111111111111111", "positions_angstrom": [[3.78, 3.164, 12.19], [4.587, 4.021, 11.07], [6.716, 6.933, 9.033], [1.159, 3.825, 5.859], [6.919, 7.622, 5.875], [6.469, 1.469, 6.096], [0.005, 4.4, 9.902], [0.051, 5.333, 11.267], [10.236, 0.107, 13.648], [0.633, 6.245, 14.093], [6.392, 7.481, 10.501], [8.874, 3.632, 6.184], [10.361, 4.846, 8.36], [4.268, 9.235, 10.968], [3.841, 4.795, 5.663], [1.033, 4.197, 7.446], [7.846, 0.888, 6.773], [8.293, 1.215, 9.79], [3.374, 10.164, 10.052], [4.77, 3.497, 5.264], [7.29, 4.049, 10.273], [9.941, 0.843, 10.015], [3.824, 0.604, 13.119], [8.081, 8.376, 6.758], [1.217, 0.791, 8.096], [7.686, 4.578, 11.772], [1.856, 8.238, 7.276], [3.062, 1.896, 16.23], [0.58, 10.412, 9.271], [8.982, 2.022, 6.478], [10.392, 9.069, 8.728], [5.927, 3.221, 10.562], [8.282, 5.374, 14.019], [1.553, 5.874, 11.645], [2.26, 1.358, 6.993], [3.602, 4.779, 7.262], [3.718, 9.927, 8.486], [8.627, 4.128, 13.055], [2.317, 4.683, 5.07], [8.302, 2.854, 9.793], [3.18, 1.67, 12.07], [7.567, 8.204, 8.318], [1.594, 2.268, 5.844], [10.159, 4.002, 5.233], [4.715, 6.122, 5.341], [6.066, 3.047, 6.147], [5.02, 5.43, 11.611], [7.728, 0.659, 11.174], [0.318, 7.854, 7.752], [0.245, 6.421, 8.526], [1.753, 9.95, 10.284], [8.157, 9.908, 6.217], [1.091, 8.224, 15.837], [4.162, 3.597, 8.204], [8.516, 2.613, 13.495], [1.81, 6.604, 13.109], [7.372, 3.883, 5.623], [3.384, 2.216, 7.805], [7.768, 0.681, 8.359], [3.17, 9.232, 7.11], [5.41, 7.195, 6.351], [3.756, 4.07, 9.677], [7.292, 5.379, 9.342], [2.157, 7.207, 16.529], [5.585, 6.609, 7.866], [2.811, 0.039, 6.217], [3.633, 1.196, 10.557], [9.612, 7.793, 6.631], [8.996, 4.578, 7.507], [4.389, 8.449, 6.419], [5.712, 3.369, 7.719], [2.109, 0.809, 15.547], [4.111, 10.298, 23.315], [1.689, 7.312, 18.11], [5.583, 10.299, 21.93], [2.704, 10.274, 19.638], [2.818, 8.555, 23.687], [8.104, 6.797, 21.736], [6.658, -0.148, 18.096], [5.473, 5.229, 16.18], [0.348, 1.418, 17.944], [8.107, 3.298, 21.737], [10.128, 3.4, 18.062], [4.111, 3.298, 23.318], [6.695, 5.051, 22.222], [9.812, 0.231, 16.702], [0.48, 5.197, 18.244], [5.578, 6.799, 21.928], [0.012, 1.548, 23.738], [0.012, 8.549, 23.74], [8.742, 9.922, 14.841], [9.334, 1.316, 19.326], [8.479, 3.285, 19.548], [4.172, 1.199, 19.56], [5.91, 8.13, 13.051], [2.858, 10.299, 21.729], [5.259, 8.547, 23.743], [4.606, 6.306, 18.756], [9.363, 3.298, 23.318], [3.266, 5.971, 13.628], [1.445, 5.053, 22.216], [1.519, 1.524, 20.036], [3.7, 7.436, 16.185], [4.463, 1.263, 16.769], [1.448, 1.55, 22.215], [0.327, 6.802, 21.925], [7.16, 6.71, 17.952], [6.698, 1.548, 22.223], [7.021, 0.076, 14.458], [6.937, 8.476, 20.113], [5.997, 4.971, 18.077], [8.254, 6.864, 19.578], [5.583, 3.299, 21.931], [2.277, 8.158, 12.916], [1.447, 8.551, 22.213], [0.332, 10.3, 21.924], [0.01, 5.05, 23.74], [5.256, 5.05, 23.744], [1.926, 5.136, 19.769], [5.661, 1.681, 18.308], [9.361, 6.799, 23.318], [8.109, 10.292, 21.737], [7.027, 5.016, 20.024], [9.562, 5.227, 19.709], [6.941, 1.604, 20.101], [7.956, 10.258, 19.615], [2.856, 3.301, 21.734], [9.366, 10.296, 23.317], [8.07, 5.051, 23.691], [8.072, 1.551, 23.692], [10.368, 8.789, 17.456], [2.816, 5.055, 23.687], [9.307, 8.679, 19.195], [8.724, 8.523, 16.309], [6.697, 8.549, 22.221], [2.852, 6.808, 21.732], [0.331, 3.301, 21.925], [2.82, 1.552, 23.686], [4.108, 6.8, 23.316], [5.26, 1.548, 23.744], [3.019, 7.06, 19.649], [1.316, 10.146, 18.175], [8.07, 8.548, 23.694], [3.711, 5.126, 15.363], [3.363, 3.222, 15.341], [10.152, 4.114, 12.364], [9.879, 6.55, 17.377], [5.552, 8.282, 17.536], [7.647, 6.939, 12.288], [1.988, 5.535, 16.459], [5.967, 10.324, 12.536], [9.952, 1.639, 12.266], [3.976, 8.82, 19.029], [9.43, 6.77, 15.125], [2.155, 2.45, 17.553], [4.365, 7.372, 11.967], [7.225, 3.216, 18.017], [1.727, 8.562, 20.247], [1.853, 10.179, 13.8], [9.498, 6.516, 11.323], [8.698, 8.219, 13.733], [2.966, 3.08, 19.551], [1.598, 1.513, 12.359], [4.694, 3.525, 18.501]]}, "notes_on_the_results": {"known_limit": "Where our DFT code holds a lanthanide's 4f shell in the core, it uses pslibrary's PAW files with an added f projector. That projector was set by agreement with VASP, so a repeat in VASP isn't wholly independent. "}, "run_times": ["melt and quench of 2 cells with the learned potential PET-MAD, 64 runs (164 atoms): 2,552 to 5,030 s each on 4 vCPUs (AMD EPYC, Intel Xeon).", "r²SCAN relaxation in our DFT code, 128 runs (164 atoms): 147 to 1,136 s each on 16 vCPUs (AMD EPYC, Intel Xeon).", "HSE06 single point in our DFT code, 4 runs (164 atoms): 464 to 1,301 s each on 16 vCPUs (AMD EPYC, Intel Xeon)."]}